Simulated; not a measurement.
{"formula": "LaRh3Sb", "space_group": "Imma", "property": "electric field gradients and quadrupole couplings", "method": {"name": "r²SCAN", "program": "dft", "known_error": "In our tests on 74 crystals, 83 quadrupole couplings of various elements lay typically 10% from the measured ones, and within 25% four times in five, though small ones can be far off."}, "notes": ["The gradients are for atoms at rest. Vzz is the tensor's principal value of largest size. A coupling is the size of eQVzz/h, for the isotope's tabulated quadrupole moment Q (Stone, IAEA, INDC(NDS)-0833, 2021). A site's number counts its element's sites in the structure's order.", "Spin–orbit coupling is left out, which can move the gradients at and beside Sb. In our tests it moved some heavy elements' by next to nothing, and Bi's in Bi₂Se₃ by over half."], "caution": "Some of these results are doubtful; see the notes after them.", "structure": {"cell": {"a": 5.639, "b": 7.78, "c": 8.854}, "sites": [["La", "4e", 0, 0.25, 0.4879], ["Rh", "4e", 0, 0.25, 0.8006], ["Rh", "8g", 0.25, 0.0481, 0.25], ["Sb", "4a", 0, 0, 0]], "relaxed_in": "r²SCAN", "starting_structure": "a calculated one from the Alexandria database"}, "values": {"sites": {"La": {"Vzz_1e21_V_per_m2": -6.31, "asymmetry": 0.18, "isotope": "139La", "quadrupole_coupling_size_MHz": 31.4, "highest_NQR_line_MHz": 6.71}, "Rh1": {"Vzz_1e21_V_per_m2": 7.5, "asymmetry": 0.18}, "Rh2": {"Vzz_1e21_V_per_m2": -5.43, "asymmetry": 0.03}, "Sb": {"Vzz_1e21_V_per_m2": 16.8, "asymmetry": 0.06, "Vzz_axis": "along b", "isotope": "121Sb", "quadrupole_coupling_size_MHz": 221, "highest_NQR_line_MHz": 66.3}}}, "ground_state": {"method": "r²SCAN", "program": "dft", "energy_above_hull_meV_per_atom": 78, "magnetic_order": "none"}, "notes_on_the_results": {"notes": ["Among the atoms of Sb, Vzz lies along 2 different directions.", "By Löwdin's projections, Sb's p orbital along the axis of Vzz holds 1.03 electrons, and the two across it 1.17 each on average. These counts move charge from anions to cations, so they compare only between sites with like neighbours, and to about 0.03 electron. In our tests an imbalance of under 0.2 electron followed the gradient poorly.", "At La, Rh1 and Rh2, a coarser mesh of k-points may change the gradient by up to a quarter, or by 0.04 × 10²¹ V/m² where it is small."]}, "run_times": {"this_property": ["r²SCAN single point with electric field gradients, 2 runs (10 atoms): 25 s (1,008 k-points) and 52 s (2,304 k-points) on 16 vCPUs (Intel Xeon).", "r²SCAN single point (10 atoms, 500 k-points): 71 s on 4 vCPUs (Intel Xeon).", "Together these used 25 vCPU-minutes."]}}